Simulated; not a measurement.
{"formula": "Cs4SiS4", "space_group": "P4_2/nmc", "property": "orbital make-up of the electronic states", "method": {"name": "r²SCAN+rVV10, with Löwdin's projections of the states", "program": "our DFT code", "known_error": "In our tests on 61 crystals, our DFT code and VASP agreed within 0.05 eV on a centre and 1 point on a share nine times in ten, but another choice of orbitals often changes a share by 10 to 60% of itself, and typically moves a centre by 0.1 eV, or by 0.3 for an early metal's d and 0.7 for a metal's p."}, "notes": ["Our DFT code projects the states on free atoms' orbitals, made orthogonal by Löwdin's method, and our own script averages over energy, so counts and shares are approximate.", "A shell's centre is the mean energy of the middle 80% of its filled states, over all its element's atoms, and its marks are the means around their 10% and 90% points. Its count includes its share of the bonds, so a formally empty shell has one too.", "Energies are from the valence-band top, and states are counted down to −17 eV. A shell may have gaps between its marks, so its centre is a mean and needn't be a level. Weight in a distant band can pull a mark far out, and the centre too.", "The shares of the highest filled and the lowest empty state are means over any states that are degenerate with them. Those within 0.3 eV can differ, since a flatter band nearby can outweigh that state.", "The empty d shell of Cs isn't projected on, so the other atoms' shares take in part of that weight.", "These states are calculated without spin–orbit coupling, which would split Cs 5p.", "The remaining notes are on the crystal's structure and ground state.", "The gap in r²SCAN+rVV10 is typically 20 to 30% too narrow, by our tests."], "caution": "Some of these results are doubtful; see the notes after them.", "values": {"filled_shells": {"Cs 5p": {"electrons_per_atom": 6.0, "centre_eV": -8.08, "lower_mark_eV": -8.5, "upper_mark_eV": -7.8}, "Si 3p": {"electrons_per_atom": 2.2, "centre_eV": null, "lower_mark_eV": null, "upper_mark_eV": -2.9}, "S 3p": {"electrons_per_atom": 5.1, "centre_eV": -1.3, "lower_mark_eV": -4.0, "upper_mark_eV": -0.2}}, "shares_within_0.3_eV_of_the_valence_band_top_percent": {"S 3p": 96, "the rest": 4}, "shares_within_0.3_eV_of_the_conduction_band_bottom_percent": {"S 3p": 7, "Si 3p": 4, "the rest": 89}, "shares_of_the_highest_filled_state_percent": {"S 3p": 97, "the rest": 3}, "shares_of_the_lowest_empty_state_percent": {"S 3p": 7, "Si 3p": 4, "the rest": 89}}, "structure": {"origin_choice": 2, "cell": {"a": 9.431, "c": 7.062}, "sites": [["Cs", "8g", 0.25, 0.0331, 0.6011], ["Si", "2a", 0.75, 0.25, 0.75], ["S", "8g", 0.25, 0.5606, 0.0818]], "relaxed_in": "r²SCAN+rVV10", "starting_structure": "a calculated one from the Alexandria database"}, "ground_state": {"method": "r²SCAN+rVV10", "program": "our DFT code", "energy_above_hull_meV_per_atom": 16, "magnetic_order": "none"}, "notes_on_the_results": {"notes": ["Part of Si 3p lies far down, among the s bands, which pull its lower mark down to −11.5 eV, and can pull its centre too, which comes out at −6.19 eV, so neither is given as a value.", "The highest energy at which Cs 5p holds most of the states is −7.74 eV, and the next band begins 1.95 eV above that.", "The rest of the states lies in shells that aren't named, such as most elements' outer s, or in no orbital, as between the atoms. At the conduction-band bottom it is so large that the named shells are a poor description. Most metals' empty p shells aren't projected on, so their neighbours' counts and shares take in part of that weight.", "The remaining notes are on the crystal's structure and ground state.", "The crystal lies 16 meV per atom above another structure of this formula, one built by analogy with a form of Cs₄SiSe₄, in space group P-43n."]}, "run_times": {"this_property": ["Our DFT code, r²SCAN+rVV10 single point with density of states (18 atoms, 36 k-points, 288-point k-mesh for the density of states): 27 s on 16 vCPUs (AMD EPYC)."]}}